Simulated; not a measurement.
{"property": "binding energies and charge levels of a defect pair", "host": "germanium", "formula": "Ge", "space_group": "Fd-3m", "defect": "As on a site of Ge next to S on a site of Ge", "symbol": "As_Ge–S_Ge", "method": "The defects' values and the gaps are calculated by DFT, and not measured. The main ones are the hybrid HSE06's, with r²SCAN's beside them where those were obtained. The program is the DFT code, a plane-wave PAW code, at 420 eV, with one mean-value k-point in each supercell. In every functional the cell is held at r²SCAN's lattice, and the host's sites and the distances between them are r²SCAN's. At each charge r²SCAN relaxed many starts in the small cell (sites, bonds made or broken, spins and random moves), and the best of those in the main cell. HSE06 then relaxed the best few at the charges that might be stable, with further starts where a carrier might settle on one atom. In the main cell the lowest states' energies add r²SCAN's change from that k-point to a 2×2×2 mesh. Charged cells have Kumagai and Oba's correction (Phys. Rev. B 89, 195205), by our own code, with the static permittivity. Band edges are the perfect crystal's in the same functional, a hybrid's from a coarse mesh plus r²SCAN's change to a fine one, and they aren't shifted to the measured gap. As a check of the size, r²SCAN's lowest structures were relaxed again in the large cell. There is no spin–orbit coupling, dispersion term or vibrational energy. Each run's spin is collinear and fixed. Open shells with no net spin were tried only on dangling bonds in a covalent crystal, or where some moments had turned over by themselves. Holes on separate anions were mostly tried only with parallel spins, so their net spin is undecided.", "known_error": "Against 60 measured levels of pairs, most of them in Si and none a deep one in an oxide, this method's HSE06 missed by 0.09 eV on average and by at most 0.42, so close levels or spins may be in the wrong order, and 14 of the 60 came out metastable or at or beyond a band's edge. Against 18 measured binding energies HSE06 missed by 0.21 eV on average and by at most 0.74, nearly always binding too strongly. Other functionals' values weren't checked against measurements. Levels in wide-gap oxides and nitrides are probably less sure, since they move with the share of exact exchange. The large cell moved about 95% of r²SCAN's levels and bindings by 0.09 eV or less, though it tends to move a layered host's further. Searching 61 defects again, with three times the random moves, found a lower state in HSE06 for 5 of them, by 0.2 to 0.5 eV, and at 7 of 183 stable charges.", "definitions": "The two parts are nearest neighbours of their kinds of site, and an interstitial lies beside its partner or on an atom beside it. A binding energy is the separate parts' energy less the pair's, so it's positive where they attract. At a fixed charge the parts share it in the cheapest way that their counted states allow, which may leave a hole (h⁺) or an electron (e⁻) to the crystal. At a given Fermi level each has its own stable charge, and electrons come and go at that level. A neutral defect is the lowest of its neutral state and its charged ones with their carriers given to the crystal, at the band's edge or self-trapped. Each charge has the lowest sites, shape and spin that were found for it, so a level may join states on unlike sites. Levels are thermodynamic. Stable charges, structures and unlabelled values are HSE06's. A level at or just beyond an edge is of a localised state, and may lie inside the real gap, above all where HSE06's is too narrow. Another functional's values are for the same charges, from its own valence band, and may lie outside its own gap. They're left out where no such state was obtained in it, or its lowest isn't counted. A state isn't counted if a carrier has over 30% of its weight spread on the far half of the atoms, so shallow, hydrogen-like levels are missing, and such a donor or acceptor shows as charged across the gap. Nor is one in which the host breaks down at an extreme charge, by joining its anions with more holes than the parts bring or by further atoms leaving their sites, though most that have a milder charge's shape do count, as do most pairs with v_O at +2. Such states weren't searched in full. A state's energy is its cell's less the perfect cell's, with its electrons exchanged at the valence band's top and no reservoir for its atoms. Its nearest atoms are in Å from its middle. An atom's moment is the spin in its share of the cell, which can be a neighbour's dangling bond's. A small v is a vacancy.", "notes_with_values_in_HSE06_unless_they_name_another_method": [], "band_gap_eV": {"HSE06": 0.75, "r2SCAN": 0.35}, "binding_energies": {"at_fixed_charge": [{"reaction": "As_Ge(+1) + S_Ge(0) → As_Ge–S_Ge(+1)", "binding_eV": {"HSE06": 1.04, "r2SCAN": 0.95, "r2SCAN_in_the_large_cell": 1.12}}], "by_fermi_level_in_HSE06": [{"fermi_level": "the valence band's top", "reaction": "As_Ge(+1) + S_Ge(+2) + 2 e⁻ → As_Ge–S_Ge(+1)", "binding_eV": {"HSE06": 0.29}}, {"fermi_level": "mid-gap", "reaction": "As_Ge(+1) + S_Ge(+1) + e⁻ → As_Ge–S_Ge(+1)", "binding_eV": {"HSE06": 0.96}}, {"fermi_level": "the conduction band's bottom", "reaction": "As_Ge(+1) + S_Ge(0) → As_Ge–S_Ge(+1)", "binding_eV": {"HSE06": 1.04}}], "between_neutral_defects_in_HSE06": {"binding_eV": {"HSE06": 1.04}, "with_their_carriers_in_the_crystal": ["As_Ge–S_Ge(+1)", "As_Ge(+1)"]}}, "stable_charges_in_HSE06": [1], "charge_transition_levels": [], "levels_at_or_just_beyond_an_edge_in_HSE06": [{"transition": "(+1/-1)", "above_valence_band_eV": {"HSE06": 0.8, "r2SCAN": 0.6, "r2SCAN_in_the_large_cell": 0.6}, "below_conduction_band_in_HSE06_eV": -0.05}], "parts_alone": {"As_Ge": {"stable_charges_in_HSE06": [1], "charge_transition_levels": []}, "S_Ge": {"stable_charges_in_HSE06": [2, 1, 0], "charge_transition_levels": [{"transition": "(+2/+1)", "above_valence_band_eV": {"HSE06": 0.29, "r2SCAN": 0.04, "r2SCAN_in_the_large_cell": 0.1}, "below_conduction_band_in_HSE06_eV": 0.46}, {"transition": "(+1/0)", "above_valence_band_eV": {"HSE06": 0.45, "r2SCAN": 0.27, "r2SCAN_in_the_large_cell": 0.4}, "below_conduction_band_in_HSE06_eV": 0.3}]}}, "states": [{"method": "HSE06, with r²SCAN's change to the finer mesh in its energy", "charge": 1, "stable_for_fermi_levels_eV": [0.0, 0.75], "net_spin_μB": 0, "structure": "One S lies 0.80 Å from a 4-fold site of Ge, with 3 Ge at 2.38 Å. One As lies on a 4-fold site of Ge, with 3 Ge at 2.45 to 2.46 Å. Those two atoms are 3.21 Å apart.", "energy_eV": {"HSE06": 2832.589}, "of_which_Kumagai_Oba_correction_eV": 0.058, "nearest_atoms": ["S 0.93 0.93 0.93", "As -0.93 -0.93 -0.93", "Ge 1.98 -0.92 1.99", "Ge -0.92 1.98 1.99", "Ge 1.98 1.98 -0.92", "Ge -2.41 0.36 -2.40", "Ge 0.36 -2.41 -2.40", "Ge -2.40 -2.40 0.36"], "next_state_found": {"method": "HSE06", "higher_by_eV": {"HSE06": 0.52}, "net_spin_μB": 0, "structure": "One S lies on a 4-fold site of Ge, with 3 Ge at 2.41 Å. One As lies between the sites, with 3 Ge at 2.42 Å. A 4-fold site of Ge is empty, 2.62 Å from the S and 1.14 Å from the As. Those two atoms are 3.76 Å apart."}}, {"method": "HSE06, with r²SCAN's change to the finer mesh in its energy", "charge": -1, "stable_for_fermi_levels_eV": null, "net_spin_μB": 0, "structure": "One As lies on a 4-fold site of Ge, with 3 Ge at 2.45 to 2.51 Å and 1 S at 2.91 Å. One S lies between the sites, with 2 Ge at 2.25 Å and 1 As at 2.91 Å. A 4-fold site of Ge is empty, 2.36 Å from the As and 1.37 Å from the S. Those two atoms are 2.91 Å apart.", "energy_eV": {"HSE06": 2834.184}, "of_which_Kumagai_Oba_correction_eV": 0.078}], "search": {"charges_tried": [-3, -2, -1, 0, 1, 2, 3, 4, 5], "r2SCAN_relaxations_in_the_small_cell": 489, "r2SCAN_relaxations_in_the_main_cell": 40, "HSE06_relaxations": 4}, "host_crystal": {"lattice": "relaxed in r²SCAN", "primitive_cell_Å": ["0.0000 2.8377 -2.8377", "-2.8373 -2.8377 0.0000", "0.0000 2.8377 2.8377"], "atoms_Å": ["Ge -2.1280 0.7094 -2.1283", "Ge -0.7093 2.1283 2.1283"], "static_permittivity_in_r2SCAN_xx_yy_zz": [17.6, 17.6, 17.6], "supercells": {"small": {"atoms": 64, "nearest_image_Å": 11.3}, "main": {"atoms": 216, "nearest_image_Å": 17.0, "matrix": [[3, 6, 3], [3, 0, 3], [3, 0, -3]], "k_point": [0.23, -0.23, -0.25]}, "large": {"atoms": 440, "nearest_image_Å": 23.7}}}, "run_times": ["search of many r²SCAN relaxations, four at a time, in the small cell, 13 runs (64 atoms): 673 to 2,231 s each on 16 vCPUs (AMD EPYC).", "r²SCAN relaxation, in the main cell: 79 s on 32 vCPUs (AMD EPYC).", "r²SCAN relaxation, in the main cell, 40 runs: 6 to 15 s each on one H100.", "HSE06 band edges, in the primitive cell (2 atoms): 10 s on 32 vCPUs (AMD EPYC).", "r²SCAN band edges, in the primitive cell, 2 runs (2 atoms): 6 to 20 s each on 32 vCPUs (AMD EPYC).", "HSE06 relaxation, in the main cell, 5 runs: 16 to 20 s each on one H100.", "r²SCAN single point, in the main cell on 2×2×2 k-points: 239 s on 32 vCPUs (AMD EPYC).", "r²SCAN single point, in the main cell on 2×2×2 k-points, 9 runs: 11 to 20 s each on one H100.", "r²SCAN single point, in the main cell, 2 runs: 5 s each on one H100.", "r²SCAN relaxation, in the large cell, 3 runs: 14 to 23 s each on one H100."]}